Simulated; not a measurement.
{"formula": "Sr2PdCu", "space_group": "R3m", "property": "relaxed structure and formation energy", "method": {"name": "r²SCAN+rVV10", "program": "dft", "known_error": "On layered crystals in our tests, it missed measured formation enthalpies by 0.08 eV per atom and volumes by 1.9% on average. Its competing phases and elements may have used any of our builds. Put on one zero, their energies agreed within 0.13 meV per atom in nine of ten, but about one magnetic run in fifty ended in another state."}, "notes": ["A learned potential took the relaxation's first steps, and DFT finished it. No distortion of lower symmetry was looked for, except any that an order of spins or orbitals brings, so the crystal may be unstable against one.", "The hull is built from a list of measured and predicted phases of these elements, in the same method. Most of those were relaxed by a learned potential and then loosely by DFT, which in a few left the potential's cell as it was.", "In our tests the cohesive energies of 22 transition metals missed by 0.4 eV per atom on average, and a compound carries its elements' errors in proportion.", "The states at the Fermi level are averaged over about 0.1 eV.", "A label such as Sr1 counts that element's sites, in the structure's order."], "values": {"formation_energy_eV_per_atom": -0.314, "energy_above_hull_meV_per_atom": 22, "cohesive_energy_eV_per_atom": 3.43, "band_gap_eV": 0.0, "states_at_fermi_level_per_eV_per_atom": 0.66, "unenhanced_sommerfeld_coefficient_mJ_per_K2_per_mol_of_atoms": 1.56, "density_g_per_cm3": 4.53, "volume_Å3_per_atom": 31.62, "magnetic_order": "none", "dimensions_of_bonding": 2, "is_polar": true, "nearest_neighbours_Å": {"Pd–Cu": 2.51, "Sr–Cu": 3.18, "Sr–Pd": 3.18}, "neighbours": {"Sr1": "3 Pd at 3.18 Å and 3 Cu at 3.19 Å", "Sr2": "3 Cu at 3.18 Å and 3 Pd at 3.19 Å", "Pd": "3 Cu at 2.51 Å and 6 Sr (3 at 3.18 and 3 at 3.19 Å)", "Cu": "3 Pd at 2.51 Å and 6 Sr (3 at 3.18 and 3 at 3.19 Å)"}, "shortest_distances_of_other_pairs_Å": {"Sr–Sr": 3.92}, "lowest_mixture_of_other_formulas": [{"formula": "Sr3Pd2", "space_group": "R-3", "share_of_atoms": 0.625, "formation_energy_eV_per_atom": -0.512, "structure_is_by_analogy": true}, {"formula": "SrCu", "space_group": "P6_3/mmc", "share_of_atoms": 0.188, "formation_energy_eV_per_atom": -0.051, "structure_is_from": "the Materials Project"}, {"formula": "SrCu5", "space_group": "P6/mmm", "share_of_atoms": 0.188, "formation_energy_eV_per_atom": -0.036, "structure_is_from": "the Materials Project"}], "energy_above_that_mixture_meV_per_atom": 22}, "structure": {"cell": {"a": 4.348, "c": 23.175}, "sites": [["Sr", "3a", 0, 0, 0], ["Sr", "3a", 0, 0, 0.1691], ["Pd", "3a", 0, 0, 0.4176], ["Cu", "3a", 0, 0, 0.7515]], "relaxed_in": "r²SCAN+rVV10", "before_relaxation": {"source": "a guess, made by putting other elements into a known structure and scaling its cell", "space_group": "R3m", "cell": {"a": 4.352, "c": 23.785}, "sites": [["Sr", "3a", 0, 0, 0], ["Sr", "3a", 0, 0, 0.1635], ["Pd", "3a", 0, 0, 0.4149], ["Cu", "3a", 0, 0, 0.7485]]}}, "notes_on_the_results": {"notes": ["The strongest bonds, judged by their lengths, form layers, and the shortest contact between those is Sr–Sr at 4.56 Å.", "The formation energy is relative to fcc Sr (ferromagnetic in r²SCAN+rVV10, unlike the real metal; the moments lower that metal by about 8 meV per Sr atom), fcc Pd (ferromagnetic in r²SCAN+rVV10, unlike the real metal; the moments lower that metal by about 10 meV per Pd atom) and fcc Cu.", "Another structure of this formula, one from OQMD in space group P2_1/m, lies 12 meV per atom below the crystal. That structure has a formation energy of −0.326 eV per atom and 27.2 Å³ per atom, and is listed with 8 atoms in its primitive cell. On its own mesh of k-points, that structure's gap is zero in r²SCAN+rVV10.", "No lower state came from starting with parallel spins. The first, coarse run had moments, which died in the relaxation."]}, "run_times": {"relaxation_and_ground_state": ["The learned potential PET-MAD, first guess at the structure, which DFT may not use (4 atoms): 12 s on 4 vCPUs (AMD EPYC).", "r²SCAN+rVV10 single point, 4 runs (4 atoms): from 7 s (256 k-points, light settings) to 34 s (256 k-points, spin-polarised, light settings) on 4 vCPUs, summing to 81 s.", "r²SCAN+rVV10 relaxation, 2 runs (4 atoms): 16 s (338 k-points, spin-polarised, 5 steps) and 20 s (2,025 k-points, 4 steps) on 16 vCPUs (AMD EPYC).", "r²SCAN+rVV10 single point with band energies (4 atoms, 392 k-points, bands at 180 k-points): 25 s on 4 vCPUs (AMD EPYC).", "Together these used 17 vCPU-minutes."]}}